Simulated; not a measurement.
{"formula": "Zr2Pd2AlSb", "space_group": "I-42d", "property": "infrared spectrum", "method": {"name": "r²SCAN, from the harmonic vibrations at Γ and the Born charges", "program": "dft", "known_error": "In our tests of r²SCAN on 200 measured infrared and Raman lines of 41 crystals, half of the frequencies were within 1.6% and nine in ten within 7%, soft ones worst, but no intensity was compared with a measurement."}, "notes": ["By symmetry, the optical modes are 2A1 + 4B1, seen in Raman spectra alone; 4B2 + 10E, seen in both Raman and infrared spectra; and 3A2, seen in neither.", "Only a few kinds of bond are examined in naming a mode's motion, so it may also stretch others.", "The lines are at their harmonic, transverse frequencies. Stability away from Γ wasn't calculated. Intensities are areas, averaged over directions and for a mole of the formula as it's written. A relative one has the largest as 100, and is null where symmetry forbids the line. Brackets give the direction of the field that is absorbed. Only the main shares of the kinetic energy are given.", "The values leave out spin–orbit coupling.", "The remaining notes are on the crystal's structure and ground state.", "In an intermetallic compound, boride, carbide or silicide of a transition metal, the gap in r²SCAN can be too wide as well as too narrow."], "caution": "Some of these results are doubtful; see the notes after them.", "values": {"infrared_active_lines": 14, "strongest_line_cm-1": 194, "its_intensity_km_per_mol": 351, "total_intensity_km_per_mol": 1253, "highest_polar_longitudinal_frequency_cm-1": 284, "lines": [{"frequency_cm-1": 108, "symmetry": "E (⊥ c)", "relative_intensity": 1, "raman_active": true, "kinetic_energy": "Sb 47%, Pd 30%, Zr 22%"}, {"frequency_cm-1": 110, "symmetry": "B1", "relative_intensity": null, "raman_active": true, "kinetic_energy": "Sb 60%, Zr 22%, Pd 17%"}, {"frequency_cm-1": 118, "symmetry": "E (⊥ c)", "relative_intensity": 2, "raman_active": true, "kinetic_energy": "Pd 59%, Zr 35%"}, {"frequency_cm-1": 129, "symmetry": "E (⊥ c)", "relative_intensity": 0, "raman_active": true, "kinetic_energy": "Pd 46%, Zr 38%"}, {"frequency_cm-1": 129, "symmetry": "B2 (∥ c)", "relative_intensity": 5, "raman_active": true, "kinetic_energy": "Pd 54%, Sb 41%"}, {"frequency_cm-1": 136, "symmetry": "E (⊥ c)", "relative_intensity": 0, "raman_active": true, "kinetic_energy": "Sb 54%, Zr 35%"}, {"frequency_cm-1": 138, "symmetry": "A1", "relative_intensity": null, "raman_active": true, "kinetic_energy": "Pd 78%, Zr 22%"}, {"frequency_cm-1": 138, "symmetry": "A2", "relative_intensity": null, "raman_active": false, "kinetic_energy": "Pd 78%, Zr 22%"}, {"frequency_cm-1": 157, "symmetry": "B1", "relative_intensity": null, "raman_active": true, "kinetic_energy": "Pd 54%, Zr 36%"}, {"frequency_cm-1": 159, "symmetry": "E (⊥ c)", "relative_intensity": 3, "raman_active": true, "kinetic_energy": "Zr 54%, Pd 29%, Al 16%"}, {"frequency_cm-1": 163, "symmetry": "A2", "relative_intensity": null, "raman_active": false, "kinetic_energy": "Pd 91%"}, {"frequency_cm-1": 177, "symmetry": "B2 (∥ c)", "relative_intensity": 9, "raman_active": true, "kinetic_energy": "Pd 47%, Sb 35%, Zr 18%", "motion": "stretches Pd–Sb"}, {"frequency_cm-1": 187, "symmetry": "B1", "relative_intensity": null, "raman_active": true, "kinetic_energy": "Sb 39%, Zr 29%, Pd 28%", "motion": "stretches Pd–Sb"}, {"frequency_cm-1": 192, "symmetry": "A1", "relative_intensity": null, "raman_active": true, "kinetic_energy": "Zr 78%, Pd 22%"}, {"frequency_cm-1": 194, "symmetry": "E (⊥ c)", "relative_intensity": 100, "raman_active": true, "kinetic_energy": "Pd 46%, Zr 28%, Sb 22%", "motion": "stretches Pd–Sb"}, {"frequency_cm-1": 195, "symmetry": "A2", "relative_intensity": null, "raman_active": false, "kinetic_energy": "Zr 69%, Pd 31%"}, {"frequency_cm-1": 202, "symmetry": "B2 (∥ c)", "relative_intensity": 98, "raman_active": true, "kinetic_energy": "Pd 58%, Zr 38%"}, {"frequency_cm-1": 207, "symmetry": "E (⊥ c)", "relative_intensity": 96, "raman_active": true, "kinetic_energy": "Zr 71%"}, {"frequency_cm-1": 221, "symmetry": "E (⊥ c)", "relative_intensity": 13, "raman_active": true, "kinetic_energy": "Zr 53%, Pd 24%, Sb 22%", "motion": "stretches Pd–Sb"}, {"frequency_cm-1": 272, "symmetry": "E (⊥ c)", "relative_intensity": 12, "raman_active": true, "kinetic_energy": "Al 85%"}, {"frequency_cm-1": 277, "symmetry": "B2 (∥ c)", "relative_intensity": 3, "raman_active": true, "kinetic_energy": "Al 91%"}, {"frequency_cm-1": 282, "symmetry": "E (⊥ c)", "relative_intensity": 15, "raman_active": true, "kinetic_energy": "Al 79%, Zr 18%"}, {"frequency_cm-1": 295, "symmetry": "B1", "relative_intensity": null, "raman_active": true, "kinetic_energy": "Al 85%"}]}, "structure": {"cell": {"a": 6.278, "c": 12.566}, "sites": [["Zr", "8c", 0, 0, 0.2456], ["Pd", "8d", 0.2413, 0.25, 0.125], ["Al", "4a", 0, 0, 0], ["Sb", "4b", 0, 0, 0.5]], "relaxed_in": "r²SCAN", "starting_structure": "a calculated one from the Open Quantum Materials Database"}, "ground_state": {"method": "r²SCAN", "program": "dft", "energy_above_hull_meV_per_atom": 18, "magnetic_order": "none"}, "notes_on_the_results": {"notes": ["The second strongest line, at 202 cm⁻¹, is 98% as strong as the strongest, so a small error could make them change places.", "The Born charges, as means over directions and each element's atoms, are 2.65 for Zr, −3.43 for Pd, 1.07 for Al and 0.48 for Sb. A line's dipole needn't follow from the mean Born charges, since their principal values run from 2.15 to 3.16 for Zr."]}, "run_times": {"this_property": ["r²SCAN DFPT Γ-point phonons, permittivity and Born charges with their ground state (12 atoms, 147 k-points, further k-points of its own for the field's response): 2.1 min on 16 vCPUs (Intel Xeon)."]}}